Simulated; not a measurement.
{"formula": "Li3CeY2Se6", "space_group": "C2/m", "property": "electric field gradients and quadrupole couplings", "method": {"name": "r²SCAN", "program": "dft", "known_error": "In our tests on 74 crystals, none a known magnet or with a U, 83 quadrupole couplings lay typically 10% from the measured ones, but small ones can be far off, and in four salts with nearly degenerate d orbitals Fe's Mössbauer splittings were mostly 1.6 to 3 times too large."}, "notes": ["The gradients are for atoms at rest. Vzz is the tensor's principal value of largest size. A coupling is the size of eQVzz/h, for the isotope's tabulated quadrupole moment Q (Stone, IAEA, INDC(NDS)-0833, 2021). A site's number counts its element's sites in the structure's order.", "Spin–orbit coupling is left out, which can move the gradients at and beside Ce. In our tests it moved some heavy elements' by next to nothing, and Bi's in Bi₂Se₃ by over half.", "The gradients are those of the magnetic state, whose order, uneven filling of the orbitals or slight distortion can give a site a gradient or an asymmetry that the structure's symmetry forbids. Where it makes a site's atoms differ, the largest is given. An NQR line leaves out the hyperfine field of that order, which would split it.", "The remaining notes are on the crystal's structure and ground state.", "r²SCAN leaves the 4f electron of trivalent Ce at the Fermi level, which can make an insulator a metal. A partly filled 4f shell has several states in r²SCAN, and a calculation can end in one that is up to 0.1 eV per atom above the lowest.", "Beside the open 4f shell of trivalent Ce, Eu or Yb, the gap in r²SCAN usually opens at the 4f levels, and was 4 to 8 times too narrow in our tests on five oxides.", "r²SCAN can choose the wrong magnetic order, or give one to a crystal that really has none."], "caution": "The crystal's structure or ground state is in some doubt; see the notes after the results.", "structure": {"cell": {"a": 7.147, "b": 12.383, "c": 6.921, "beta": 110.09}, "sites": [["Li", "2a", 0, 0, 0], ["Li", "4g", 0, 0.3302, 0], ["Ce", "2d", 0, 0.5, 0.5], ["Y", "4h", 0, 0.1665, 0.5], ["Se", "4i", 0.2417, 0, 0.7549], ["Se", "8j", 0.2444, 0.1715, 0.2471]], "relaxed_in": "r²SCAN", "starting_structure": "a calculated one from the Alexandria database"}, "values": {"sites": {"Li1": {"Vzz_1e21_V_per_m2": -0.04, "asymmetry": 0.58, "Vzz_axis": "towards a neighbouring Se", "isotope": "7Li", "quadrupole_coupling_size_MHz": 0.038, "highest_NQR_line_MHz": 0.02}, "Li2": {"Vzz_1e21_V_per_m2": 0.023, "asymmetry": 0.15, "Vzz_axis": "at 75° to its shortest bond (to Se)", "isotope": "7Li", "quadrupole_coupling_size_MHz": 0.022, "highest_NQR_line_MHz": 0.011}, "Ce": {"Vzz_1e21_V_per_m2": null}, "Y": {"Vzz_1e21_V_per_m2": 0.51, "asymmetry": 0.24}, "Se1": {"Vzz_1e21_V_per_m2": -1.96, "asymmetry": 0.37}, "Se2": {"Vzz_1e21_V_per_m2": -1.97, "asymmetry": 0.55}}}, "ground_state": {"method": "r²SCAN", "program": "dft", "energy_above_hull_meV_per_atom": 2, "magnetic_order": "ferromagnetic", "kind_of_order_is_decided_in_this_method": false}, "notes_on_the_results": {"notes": ["In 10²¹ V/m², Vzz comes out as +2.55 (asymmetry 0.13) at Ce. That isn't given as a value, since the f shell may be partly filled, and this calculation can't be relied on for which of its orbitals are filled.", "The remaining notes are on the crystal's structure and ground state.", "The magnetic order is undecided, since the lowest states are too close to rank with confidence."]}, "run_times": {"this_property": ["r²SCAN single point with electric field gradients (12 atoms, 160 k-points, spin-polarised): 28 s on 16 vCPUs (AMD EPYC)."]}}